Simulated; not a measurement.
{"formula": "Ca3V5O12", "space_group": "C2/c", "property": "orbital make-up of the electronic states", "method": {"name": "r²SCAN+U (U = 1 eV on V), with Löwdin's projections of the states", "program": "our DFT code", "known_error": "In our tests on eleven compounds of Cr to Ni, VASP's U, which acts on other orbitals than our DFT code's, gave the d states 1 to 9 points more of the valence edge, in one made the lowest empty state another band's, and moved the d states' centre up by up to 0.4 eV and the anion's p down by up to 0.6 in the five where those were compared, while another choice of orbitals often changes a share by 10 to 60% of itself."}, "notes": ["Our DFT code projects the states on free atoms' orbitals, made orthogonal by Löwdin's method, and our own script averages over energy, so counts and shares are approximate.", "A shell's centre is the mean energy of the middle 80% of its filled states, over all its element's atoms, and its marks are the means around their 10% and 90% points. Its count includes its share of the bonds, so a formally empty shell has one too.", "What a shell has below the lowest energy that is counted, as in the 2s bands of N, O and F, is left out, so its count can be short.", "Energies are from the valence-band top, and states are counted down to −12 eV. A shell may have gaps between its marks, so its centre is a mean and needn't be a level. Weight in a distant band can pull a mark far out, and the centre too.", "The U lowers the filled states of the shell that it acts on and raises the empty ones, so these figures depend on its size.", "The shares of the highest filled and the lowest empty state are means over any states that are degenerate with them. Those within 0.3 eV can differ, since a flatter band nearby can outweigh that state.", "The rest of the states lies in shells that aren't named, such as most elements' outer s, or in no orbital, as between the atoms. Most metals' empty p shells aren't projected on, so their neighbours' counts and shares take in part of that weight.", "The empty d shell of Ca is projected on for the shares, and not for the counts.", "The d shell of Ca is wide enough to take in part of the neighbours' states, so its weight in the filled states can be too high.", "The remaining notes are on the crystal's structure and ground state.", "The crystal's structure is within 0.1 Å of space group R-3c.", "In our tests on oxides, the gap in r²SCAN with a U missed measured ones by 0.5 eV on average, and was about as often too wide as too narrow.", "r²SCAN+U can choose the wrong magnetic order, or give one to a crystal that really has none.", "With a U, an order of the d orbitals can distort a crystal far more than it really does."], "caution": "The crystal's structure or ground state is in some doubt; see the notes after the results.", "structure": {"cell": {"a": 12.415, "b": 17.54, "c": 10.746, "beta": 125.07}, "sites": [["Ca", "4e", 0, 0.125, 0.25], ["Ca", "4e", 0, 0.625, 0.25], ["Ca", "8f", 0.0629, 0.1877, 0.625], ["Ca", "8f", 0.1873, 0.4377, 0.3747], ["V", "4a", 0, 0, 0], ["V", "4b", 0, 0.5, 0], ["V", "4c", 0.25, 0.25, 0], ["V", "4d", 0.25, 0.25, 0.5], ["V", "8f", 0.0639, 0.3132, 0.1251], ["V", "8f", 0.1876, 0.0622, 0.8765], ["V", "8f", 0.2496, 0.126, 0.2507], ["O", "8f", 0.0088, 0.4092, 0.1197], ["O", "8f", 0.0606, 0.244, 0.4197], ["O", "8f", 0.0831, 0.1036, 0.1015], ["O", "8f", 0.0899, 0.2903, 0.9814], ["O", "8f", 0.1103, 0.0104, 0.4181], ["O", "8f", 0.1319, 0.4492, 0.6959], ["O", "8f", 0.1368, 0.0578, 0.6827], ["O", "8f", 0.1428, 0.159, 0.8816], ["O", "8f", 0.1442, 0.457, 0.9788], ["O", "8f", 0.1793, 0.3007, 0.7952], ["O", "8f", 0.2101, 0.3113, 0.3134], ["O", "8f", 0.2305, 0.149, 0.4008]], "relaxed_in": "r²SCAN+U (U = 1 eV on V)", "starting_structure": "a calculated one from the Alexandria database"}, "values": {"filled_shells": {"V 3d": {"electrons_per_atom": 3.1, "centre_eV": -3.75, "lower_mark_eV": -6.2, "upper_mark_eV": -0.4}, "O 2p": {"electrons_per_atom": 5.0, "centre_eV": -4.71, "lower_mark_eV": -6.2, "upper_mark_eV": -3.3}}, "shares_within_0.3_eV_of_the_valence_band_top_percent": {"V 3d": 68, "O 2p": 28, "Ca 3d": 1, "the rest": 3}, "shares_within_0.3_eV_of_the_conduction_band_bottom_percent": {"V 3d": 83, "O 2p": 14, "Ca 3d": 1, "the rest": 2}, "shares_of_the_highest_filled_state_percent": {"V 3d": 63, "O 2p": 34, "the rest": 2}, "shares_of_the_lowest_empty_state_percent": {"V 3d": 83, "O 2p": 14, "Ca 3d": 1, "the rest": 2}, "other_spins_edge_below_the_valence_band_top_eV": 2.92, "other_spins_edge_above_the_conduction_band_bottom_eV": 0.99, "top_and_bottom_have_opposite_spins": false}, "ground_state": {"method": "r²SCAN+U", "program": "our DFT code", "energy_above_hull_meV_per_atom": 0, "magnetic_order": "ferromagnetic"}, "notes_on_the_results": {"notes": ["The remaining notes are on the crystal's structure and ground state.", "The crystal's relaxation began in space group Ia-3d with 80 atoms in the primitive cell, and didn't keep that symmetry.", "The electrons with a U may settle in several states, and this is the lowest that a search found in this cell."]}, "run_times": {"this_property": ["Our DFT code, r²SCAN+U single point with density of states (80 atoms, 4×4×4 k-mesh, 7×7×7 k-mesh for the density of states, spin-polarised): 35 min on 16 vCPUs (AMD EPYC).", "Our DFT code, r²SCAN+U single point with density of states (80 atoms, 4×4×4 k-mesh, 7×7×7 k-mesh for the density of states, spin-polarised): 14 min on 32 vCPUs (AMD EPYC).", "Together these used 17 vCPU-hours.", "Of these, the runs added for the analysis of the shells (methods run: r²SCAN+U) used 9.2 vCPU-hours.", "Of these, the runs added for the analysis of the band edges (methods run: r²SCAN+U) used 7.6 vCPU-hours.", "A calculation may also rest on runs that weren't added for it."]}}